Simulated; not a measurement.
{"formula": "AgInSn2Se6", "space_group": "C2/c", "property": "electric field gradients and quadrupole couplings", "method": {"name": "r²SCAN+rVV10", "program": "dft", "known_error": "In our tests on 74 crystals, 83 quadrupole couplings of various elements lay typically 10% from the measured ones, and within 25% four times in five, though small ones can be far off."}, "notes": ["The gradients are for atoms at rest. Vzz is the tensor's principal value of largest size. A coupling is the size of eQVzz/h, for the isotope's tabulated quadrupole moment Q (Stone, IAEA, INDC(NDS)-0833, 2021). A site's number counts its element's sites in the structure's order.", "Spin–orbit coupling is left out, which can move the gradients at and beside In and Sn. In our tests it moved some heavy elements' by next to nothing, and Bi's in Bi₂Se₃ by over half.", "The remaining notes are on the crystal's structure and ground state.", "r²SCAN+rVV10 puts Cu's and Ag's filled d levels too high, so such a compound's gap is typically 0.6 to 1.1 eV too narrow, and can close."], "caution": "Some of these results are doubtful; see the notes after them.", "structure": {"cell": {"a": 13.809, "b": 12.457, "c": 7.162, "beta": 111.74}, "sites": [["Ag", "4e", 0, 0.197, 0.25], ["In", "4e", 0, 0.8184, 0.25], ["Sn", "8f", 0.1975, 0.4204, 0.2217], ["Se", "8f", 0.1073, 0.0661, 0.5857], ["Se", "8f", 0.1166, 0.4206, 0.4932], ["Se", "8f", 0.1432, 0.2286, 0.0985]], "relaxed_in": "r²SCAN+rVV10", "starting_structure": "a calculated one from the Alexandria database"}, "values": {"sites": {"Ag": {"Vzz_1e21_V_per_m2": -10.0, "asymmetry": 0.71}, "In": {"Vzz_1e21_V_per_m2": 10.6, "asymmetry": 0.38, "Vzz_axis": "along b", "isotope": "115In", "quadrupole_coupling_size_MHz": 198, "highest_NQR_line_MHz": 32.7}, "Sn": {"Vzz_1e21_V_per_m2": 5.46, "asymmetry": 0.51}, "Se1": {"Vzz_1e21_V_per_m2": 29.6, "asymmetry": 0.9}, "Se2": {"Vzz_1e21_V_per_m2": -40.4, "asymmetry": 0.39}, "Se3": {"Vzz_1e21_V_per_m2": 23.4, "asymmetry": 0.89}}}, "ground_state": {"method": "r²SCAN+rVV10", "program": "dft", "energy_above_hull_meV_per_atom": 108, "magnetic_order": "none"}, "notes_on_the_results": {"notes": ["By Löwdin's projections, In's p orbital along the axis of Vzz holds 0.47 electrons, and the two across it 0.55 each on average. These counts move charge from anions to cations, so they compare only between sites with like neighbours, and to about 0.03 electron. In our tests an imbalance of under 0.2 electron followed the gradient poorly.", "Where the asymmetry is near 1, Vzz's sign and axis say little."]}, "run_times": {"this_property": ["r²SCAN+rVV10 single point with electric field gradients (20 atoms, 75 k-points): 22 s on 16 vCPUs (Intel Xeon).", "r²SCAN+rVV10 single point (20 atoms, 75 k-points): 42 s on 16 vCPUs (Intel Xeon).", "Together these used 17 vCPU-minutes."]}}